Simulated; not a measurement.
{"formula": "Ni9Zn2Sb", "space_group": "P4/mmm", "property": "relaxed structure and formation energy", "method": {"name": "r²SCAN", "program": "dft", "known_error": "On magnetic metals in our tests, it missed measured formation enthalpies by 0.08 eV per atom and volumes by 2% on average. Its competing phases and elements may have used any of our builds. Put on one zero, their energies agreed within 0.13 meV per atom in nine of ten, but about one magnetic run in fifty ended in another state."}, "notes": ["A learned potential took the relaxation's first steps, and DFT finished it. No distortion of lower symmetry was looked for, except any that an order of spins or orbitals brings, so the crystal may be unstable against one.", "The values with spin–orbit coupling rest on a further run, with no atom moved and the spins started along c. All the others leave it out.", "The hull is built from a list of measured and predicted phases of these elements, in the same method. Most of those were relaxed by a learned potential and then loosely by DFT, which in a few left the potential's cell as it was.", "In our tests the cohesive energies of 22 transition metals missed by 0.4 eV per atom on average, and a compound carries its elements' errors in proportion.", "The states at the Fermi level are averaged over about 0.1 eV.", "A label such as Ni1 counts that element's sites, in the structure's order.", "The formation energy is relative to ferromagnetic fcc Ni, hcp Zn and rhombohedral Sb.", "Our list of phases has no other structure of this formula, so none was compared.", "r²SCAN can give a metal moments that are too large, or that the real one lacks, and can choose the wrong order."], "caution": "Some of these results are doubtful; see the notes after them.", "structure": {"cell": {"a": 3.615, "c": 10.602}, "sites": [["Ni", "1a", 0, 0, 0], ["Ni", "2e", 0, 0.5, 0.5], ["Ni", "2g", 0, 0, 0.3375], ["Ni", "4i", 0, 0.5, 0.1772], ["Zn", "2h", 0.5, 0.5, 0.3399], ["Sb", "1c", 0.5, 0.5, 0]], "relaxed_in": "r²SCAN", "before_relaxation": {"source": "a calculated one from the Alexandria database", "space_group": "P4/mmm", "cell": {"a": 3.651, "c": 10.766}, "sites": [["Ni", "1a", 0, 0, 0], ["Ni", "2e", 0, 0.5, 0.5], ["Ni", "2g", 0, 0, 0.3375], ["Ni", "4i", 0, 0.5, 0.1757], ["Zn", "2h", 0.5, 0.5, 0.3393], ["Sb", "1c", 0.5, 0.5, 0]]}}, "values": {"formation_energy_eV_per_atom": -0.107, "energy_above_hull_meV_per_atom": 21, "cohesive_energy_eV_per_atom": 4.05, "band_gap_eV": 0.0, "states_at_fermi_level_per_eV_per_atom": 0.57, "unenhanced_sommerfeld_coefficient_mJ_per_K2_per_mol_of_atoms": 1.33, "density_g_per_cm3": 9.36, "volume_Å3_per_atom": 11.54, "magnetic_order": "antiferromagnetic", "kind_of_order_is_decided_in_this_method": false, "net_moment_μB_per_formula_unit": 0.0, "formation_energy_with_spin_orbit_eV_per_atom": -0.106, "band_gap_with_spin_orbit_eV": 0.0, "states_at_fermi_level_with_spin_orbit_per_eV_per_atom": 0.57, "dimensions_of_bonding": 3, "is_polar": false, "nearest_neighbours_Å": {"Ni–Ni": 2.48, "Ni–Zn": 2.48, "Ni–Sb": 2.56}, "neighbours": {"Ni1": "4 Sb at 2.56 Å and 8 Ni at 2.61 Å [cuboctahedron]", "Ni2": "4 Zn at 2.48 Å and 8 Ni (4 at 2.50 and 4 at 2.56 Å) [cuboctahedron]", "Ni3": "8 Ni (4 at 2.48 and 4 at 2.50 Å) and 4 Zn at 2.56 Å [cuboctahedron]", "Ni4": "8 Ni (2 at 2.48, 4 at 2.56 and 2 at 2.61 Å), 2 Zn at 2.50 Å and 2 Sb at 2.61 Å [cuboctahedron]", "Zn": "12 Ni (4 at 2.48, 4 at 2.50 and 4 at 2.56 Å) [cuboctahedron]", "Sb": "12 Ni (4 at 2.56 and 8 at 2.61 Å) [cuboctahedron]"}, "shortest_distances_of_other_pairs_Å": {"Zn–Zn": 3.4, "Zn–Sb": 3.6, "Sb–Sb": 3.61}, "lowest_mixture_of_other_formulas": [{"formula": "Ni", "share_of_atoms": 0.5}, {"formula": "NiZn", "space_group": "P4/mmm", "share_of_atoms": 0.333, "formation_energy_eV_per_atom": -0.254, "structure_is_from": "the Materials Project"}, {"formula": "NiSb", "space_group": "P6_3/mmc", "share_of_atoms": 0.167, "formation_energy_eV_per_atom": -0.255, "structure_is_from": "the Materials Project"}], "energy_above_that_mixture_meV_per_atom": 21}, "notes_on_the_results": {"notes": ["The relaxed crystal is itself among the listed phases, one from Alexandria.", "The magnetic order is undecided, since the lowest states are too close to rank with confidence."]}, "run_times": {"relaxation_and_ground_state": ["The learned potential PET-OMat, first guess at the structure, which DFT may not use (12 atoms): 8 s on 4 vCPUs (AMD EPYC).", "r²SCAN single point, 15 runs (12 atoms): from 11 s (324 k-points, light settings) to 43 s (324 k-points, spin-polarised, light settings) on 4 vCPUs (AMD EPYC), summing to 7.3 min.", "r²SCAN single point, 40 runs (spin-polarised): from 11 s (12 atoms, 324 k-points, light settings) to 84 s (24 atoms, 192 k-points, light settings) on 16 vCPUs (AMD EPYC), summing to 18 min.", "r²SCAN relaxation, 2 runs (spin-polarised): 15 s (12 atoms, 256 k-points, 6 steps) and 89 s (24 atoms, 392 k-points, 4 steps) on 16 vCPUs (AMD EPYC).", "r²SCAN single point, with its SCF unconverged, 2 runs (24 atoms, 192 k-points, spin-polarised, light settings): 3.3 to 3.8 min each on 16 vCPUs (AMD EPYC).", "r²SCAN single point, 9 runs (spin-polarised, light settings): from 57 s (12 atoms, 324 k-points) to 13 min (24 atoms, 200 k-points) on 16 vCPUs (AMD EPYC), summing to 35 min.", "r²SCAN single point (12 atoms, 324 k-points, spin-polarised, light settings): 6.0 min on 4 vCPUs (AMD EPYC).", "r²SCAN single point with band energies (24 atoms, 392 k-points, bands at 100 k-points, spin-polarised): 60 s on 16 vCPUs (AMD EPYC).", "r²SCAN single point with density of states (24 atoms, 98 k-points, 784-point k-mesh for the density of states, spin-polarised): 57 s on 16 vCPUs (AMD EPYC).", "r²SCAN+SOC single point with density of states (24 atoms, 98 k-points, 784-point k-mesh for the density of states): 3.2 min on 16 vCPUs (AMD EPYC).", "Together these used 19 vCPU-hours."]}}